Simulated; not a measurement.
{"property": "hyperfine couplings of a paramagnetic defect, as ESR and ENDOR would see them", "host": "zinc-blende GaAs", "formula": "GaAs", "defect": "Mo on a site of Ga", "symbol": "Mo_Ga", "charge": 1, "spin_S": "1", "method": "Every coupling is calculated by DFT, and not measured, in the plane-wave PAW program VASP 6.6.1 (a patched build), with the tensors as in Szász, Hornos, Marsman and Gali (Phys. Rev. B 88, 075202). Each is under its method's name: the screened hybrid HSE06; DD-PBE0, an unscreened hybrid with a share of 1/ε∞ = 0.086 of exact exchange (with ε∞ from r²SCAN in our DFT code); the meta-GGA r²SCAN; or the GGA PBEsol. With less exact exchange a trapped carrier tends to spread further. The cell has 216 sites, on r²SCAN's lattice from our DFT code, with one mean-value k-point, a cutoff of 400 eV and the PAW files As_GW, Ga_GW and Mo_sv_GW. The starting structure and the spin came from an earlier search over sites, shapes and spins, in r²SCAN and HSE06 in our DFT code. HSE06 relaxed it at that spin, aiming at forces under 0.05 eV/Å. Each method was then made self-consistent at that one structure and spin, from HSE06's orbitals. To show the one k-point's error, which is probably smaller in the hybrids, PBEsol was also run on a 2×2×2 Monkhorst–Pack mesh. The contact term includes VASP's perturbative term for the core's polarisation at Mo, which VASP finds with a GGA's potential in every method. It leaves out the frozen core's polarisation at As and Ga. No quadrupole coupling is given for Ga, as the field gradient there depends too much on the PAW file or on spin–orbit coupling. No zero-field splitting is given, since this method can't give one for spins on heavier atoms or on separate anions. The calculation is scalar-relativistic, with no spin–orbit coupling, and so has no g shift and no orbital term. It has no vibrations either. Nuclear spins, moments and abundances are from EasySpin's table, after Stone (IAEA INDC(NDS)-0658 and 0650).", "lab_check": "For transition-metal guests' own nuclei, the method missed its check against 28 measured couplings: HSE06's median error in a coupling's size was 39%, with 8 within 30%. DD-PBE0's was 39%, r²SCAN's 51% and PBEsol's 48%. Even the 16 d³ and d⁵ ions of V to Fe, which have little orbital moment, were all too small in size in HSE06, by 30 to 57%. The 5 d⁷ and d⁸ ions of Co, Ni and Cu, whose orbital term is left out, were all too large, by 15 to 216%. For nuclei other than transition-metal guests' own, the method passed its check against 73 measured couplings of 45 centres: HSE06's median error in a coupling's size was 7%, with 65 within 30%. DD-PBE0's was 7%, r²SCAN's 10% and PBEsol's 19%. HSE06's median error in 16 measured quadrupole couplings' sizes was 8%, and 58 of 71 centres had the point group of their source's model. Signs weren't checked, and many of the measured values were read from abstracts or from others' tables. Another 8 measured centres have no finished calculation.", "known_error": "In tests in HSE06 on a few centres, the largest coupling of the atom with the most spin changed by up to 7% in a cell twice as large (5 centres, in SiC, AlN, Si₃N₄ and HfO₂), by up to 3% with a higher cutoff and finer grids (9 centres), and by under 1% when relaxed further (10). In the first two of those tests, weaker couplings changed by up to 11% and 6%. All of those were at the Γ point. For five more centres in smaller cells of InGaZnO₄, In₂O₃ and ZnO, three of them at a mean-value point, the higher cutoff and finer grids changed none by over 4%. In narrower gaps the spin reaches further, and the errors are larger: for Se⁺ in Si, in PBEsol, 512 sites on a mesh changed the nearest Si's coupling by about 20%, and a weaker one by over a factor of two. Each PAW file was tested on a few small radicals or free ions, against all-electron X2C in PySCF in the same functional, with the coupling's operator by our own code. Each isotope below has VASP's error in a for the worst test with s-like spin, and for the worst with pure p or d spin, whose a comes from polarisation alone, where there was such a test. Those errors are percentages of the all-electron HSE06 value, and a positive one lies on the side away from zero. With p or d spin, much of r²SCAN's and PBEsol's difference from HSE06 in a is this error in the core's treatment, so b and the atoms' spins compare the functionals more fairly. The field gradients weren't tested in that way. Quadrupole couplings of B, Zn, Ga, Ge and In may be somewhat off. Searching 47 defects again, with three times the random moves, found a state that was over 0.1 eV lower at 5 of their 154 stable charges (3%), all in oxides.", "definitions": "Couplings are for H = S·A·I, with the state's whole spin S, and include the sign of the isotope's magnetic moment. The isotropic part a is the contact term. The axial part b is half of the dipolar principal value of largest size, so an axial tensor has a + 2b along its axis and a − b across it. At g = 2, 28.0 MHz splits a line by 1 mT. Vzz is the electric field gradient's principal value of largest size, and η is |Vxx − Vyy|/|Vzz|. In the methods other than HSE06, b and Vzz are from the principal values whose axes lie nearest to HSE06's. An atom's spin is the net spin, in electrons, of all the space that is nearer to it than to any other atom, so a vacancy's is shared among its neighbours. The parts by angular momentum are those within its PAW sphere, which misses much of a diffuse orbital and can take in some of a neighbour's. Places are in Å from the defect's middle. They and the axes are in the Cartesian frame of the primitive cell below. A small v is a vacancy.", "notes": ["Spin lies in the d shell of Mo. Except in high-spin d⁵ and octahedral d³, the missing orbital term can change its couplings by up to a factor of three, or even their sign."], "structure_in_HSE06": {"in_words": "One Mo lies on a 4-fold site of Ga, with 4 As at 2.47 Å.", "atoms_as_element_x_y_z_spin": ["Mo 0.00 0.00 0.00 1.87", "As 1.42 1.44 1.41 -0.03", "As -1.44 -1.42 1.42 -0.03", "As -1.42 1.42 -1.43 -0.03", "As 1.42 -1.42 -1.44 -0.03"]}, "spin_on_all_atoms_by_element": {"HSE06": {"As": -0.09, "Ga": 0.22, "Mo": 1.87}, "DD-PBE0": {"As": 0.04, "Ga": 0.26, "Mo": 1.71}, "r²SCAN": {"As": -0.02, "Ga": 0.26, "Mo": 1.75}, "PBEsol": {"As": 0.14, "Ga": 0.29, "Mo": 1.57}, "PBEsol on the mesh": {"As": 0.14, "Ga": 0.29, "Mo": 1.57}}, "isotopes": {"⁹⁵Mo": {"I": "5/2", "γ/2π_MHz/T": -2.788, "Q_barn": -0.022, "natural_abundance_percent": 15.92, "tests_on_radicals": {"with pure d spin": {"all_electron_a_in_HSE06_MHz": 182, "VASP's_error_percent": {"HSE06": -7, "r²SCAN": -14, "PBEsol": -7}}}}, "⁷⁵As": {"I": "3/2", "γ/2π_MHz/T": 7.315, "Q_barn": 0.314, "natural_abundance_percent": 100.0, "tests_on_radicals": {"with s-like spin": {"all_electron_a_in_HSE06_MHz": 1127, "VASP's_error_percent": {"HSE06": 2, "r²SCAN": -3, "PBEsol": 3}}, "with pure p spin": {"all_electron_a_in_HSE06_MHz": -25.0, "VASP's_error_percent": {"HSE06": 43, "r²SCAN": 218, "PBEsol": -30}}, "VASP's_error_in_b_in_HSE06_percent": 1}}, "⁶⁹Ga": {"I": "3/2", "γ/2π_MHz/T": 10.248, "Q_barn": 0.171, "natural_abundance_percent": 60.108, "tests_on_radicals": {"with s-like spin": {"all_electron_a_in_HSE06_MHz": 1783, "VASP's_error_percent": {"HSE06": 1, "r²SCAN": -4, "PBEsol": 1}}, "with pure p spin": {"all_electron_a_in_HSE06_MHz": -310, "VASP's_error_percent": {"HSE06": 6, "r²SCAN": 39, "PBEsol": 2}}, "VASP's_error_in_b_in_HSE06_percent": 3}}}, "about_the_shells": "No symmetry was imposed on the runs. The approximate point group has those of the crystal's operations that keep the nearby atoms within 0.07 Å (0.2 Å in a flexible network, if its bonds match), and the main spins and their couplings within 15%, in HSE06 or on a mesh if one was run. Spins and tensors are averaged over it, since the supercell and its k-point often have less symmetry than the defect. Where they split like nuclei by more than that, the group found is too low. A shell is the nuclei of one element that lie about as far from the defect's middle and whose principal values match within about 5% of the largest, by symmetry or by chance. Its values are their mean, and its place, neighbours and axis are those of one of them. Only the defect's own atoms, those with the most spin and the most strongly coupled are given, and none that lies nearly as close to the defect's image in the next cell. The values are for one frozen structure, whose spin can be gathered on fewer atoms than ESR finds. A real centre that hops or tunnels between like distortions shows their average, and one on another of the host's sites may differ.", "approximate_point_group": "Td", "shells": [{"nucleus": "⁹⁵Mo", "count": 1, "role": "the defect's own and the one with the most spin in HSE06", "place_Å": "0.00 0.00 0.00", "neighbours": "4 As at 2.47 Å", "spin_on_each_atom": {"HSE06": 1.869, "DD-PBE0": 1.71, "r²SCAN": 1.754, "PBEsol": 1.572, "PBEsol on the mesh": 1.573}, "spin_in_its_sphere_in_HSE06": {"s": 0.011, "p": -0.007, "d": 1.453}, "isotropic_a_MHz": {"r²SCAN": 30.3}, "core's_part_of_a_in_HSE06_MHz": 15.6, "axial_b_MHz": {"HSE06": 0.0, "DD-PBE0": 0.0, "r²SCAN": 0.0, "PBEsol": 0.0, "PBEsol on the mesh": 0.0}, "principal_values_in_HSE06_MHz": [44.5, 44.5, 44.5], "quadrupole_coupling_eQVzz/h_MHz": {"HSE06": 0.0, "DD-PBE0": 0.0, "r²SCAN": 0.0, "PBEsol": 0.0, "PBEsol on the mesh": 0.0}}, {"nucleus": "⁷⁵As", "count": 4, "place_Å": "1.42 -1.42 -1.44", "from_the_nearest_atom_with_the_most_spin_Å": 2.47, "neighbours": "1 Mo at 2.47 Å and 3 Ga at 2.49 Å", "spin_on_each_atom": {"HSE06": -0.03, "DD-PBE0": -0.009, "r²SCAN": -0.021, "PBEsol": 0.007, "PBEsol on the mesh": 0.007}, "spin_in_its_sphere_in_HSE06": {"s": -0.004, "p": -0.043, "d": 0.008}, "isotropic_a_MHz": {"HSE06": -39.8, "DD-PBE0": -30.2, "r²SCAN": -28.9, "PBEsol": -27.6, "PBEsol on the mesh": -27.3}, "axial_b_MHz": {"HSE06": -8.57, "DD-PBE0": -6.58, "r²SCAN": -6.68, "PBEsol": -5.58, "PBEsol on the mesh": -5.59}, "principal_values_in_HSE06_MHz": [-56.9, -31.2, -31.2], "axis_of_b_in_HSE06": "-0.58 0.58 0.58", "quadrupole_coupling_eQVzz/h_MHz": {"HSE06": -35.3, "DD-PBE0": -39.8, "r²SCAN": -37.6, "PBEsol": -45.4, "PBEsol on the mesh": -45.4}, "η_in_HSE06": 0.0}, {"nucleus": "⁶⁹Ga", "count": 12, "place_Å": "2.85 0.04 -2.87", "from_the_nearest_atom_with_the_most_spin_Å": 4.04, "neighbours": "4 As at 2.45 to 2.49 Å", "spin_on_each_atom": {"HSE06": 0.017, "DD-PBE0": 0.019, "r²SCAN": 0.02, "PBEsol": 0.021, "PBEsol on the mesh": 0.02}, "spin_in_its_sphere_in_HSE06": {"s": 0.006, "p": 0.013}, "isotropic_a_MHz": {"HSE06": 41.6, "DD-PBE0": 45.1, "r²SCAN": 45.1, "PBEsol": 49.7, "PBEsol on the mesh": 49.7}, "axial_b_MHz": {"HSE06": 2.5, "DD-PBE0": 2.72, "r²SCAN": 2.96, "PBEsol": 2.81, "PBEsol on the mesh": 2.81}, "principal_values_in_HSE06_MHz": [46.6, 39.1, 39.0], "axis_of_b_in_HSE06": "-0.60 -0.54 0.60"}, {"nucleus": "⁷⁵As", "count": 12, "place_Å": "1.41 4.27 -1.43", "from_the_nearest_atom_with_the_most_spin_Å": 4.72, "neighbours": "4 Ga at 2.45 to 2.46 Å", "spin_on_each_atom": {"HSE06": 0.003, "DD-PBE0": 0.004, "r²SCAN": 0.004, "PBEsol": 0.005, "PBEsol on the mesh": 0.005}, "spin_in_its_sphere_in_HSE06": {"p": 0.001}, "isotropic_a_MHz": {"HSE06": 2.13, "DD-PBE0": 2.2, "r²SCAN": 2.31, "PBEsol": 2.36, "PBEsol on the mesh": 2.35}, "axial_b_MHz": {"HSE06": -0.33, "DD-PBE0": -0.39, "r²SCAN": -0.37, "PBEsol": -0.44, "PBEsol on the mesh": -0.44}, "principal_values_in_HSE06_MHz": [2.72, 2.2, 1.48], "quadrupole_coupling_eQVzz/h_MHz": {"HSE06": -4.31, "DD-PBE0": -3.71, "r²SCAN": -3.89, "PBEsol": -3.14, "PBEsol on the mesh": -3.15}, "η_in_HSE06": 0.77}, {"nucleus": "⁷⁵As", "count": 12, "place_Å": "4.24 -1.41 -4.26", "from_the_nearest_atom_with_the_most_spin_Å": 6.18, "neighbours": "4 Ga at 2.45 to 2.46 Å", "spin_on_each_atom": {"HSE06": 0.0, "DD-PBE0": 0.001, "r²SCAN": 0.001, "PBEsol": 0.003, "PBEsol on the mesh": 0.003}, "isotropic_a_MHz": {"HSE06": 1.68, "DD-PBE0": 2.43, "r²SCAN": 2.38, "PBEsol": 3.11, "PBEsol on the mesh": 3.15}, "axial_b_MHz": {"HSE06": -0.15, "DD-PBE0": 0.16, "r²SCAN": 0.13, "PBEsol": 0.37, "PBEsol on the mesh": 0.36}, "principal_values_in_HSE06_MHz": [1.86, 1.8, 1.38], "axis_of_b_in_HSE06": "-0.60 0.52 0.60", "quadrupole_coupling_eQVzz/h_MHz": {"HSE06": 12.7, "DD-PBE0": 12.3, "r²SCAN": 12.2, "PBEsol": 12.0, "PBEsol on the mesh": 11.9}, "η_in_HSE06": 0.01}, {"nucleus": "⁶⁹Ga", "count": 12, "place_Å": "5.66 -5.66 -0.01", "from_the_nearest_atom_with_the_most_spin_Å": 8.01, "neighbours": "4 As at 2.45 to 2.46 Å", "spin_on_each_atom": {"HSE06": 0.001, "DD-PBE0": 0.001, "r²SCAN": 0.001, "PBEsol": 0.002, "PBEsol on the mesh": 0.002}, "isotropic_a_MHz": {"HSE06": 1.5, "DD-PBE0": 1.95, "r²SCAN": 1.95, "PBEsol": 2.26, "PBEsol on the mesh": 2.3}, "axial_b_MHz": {"HSE06": 0.06, "DD-PBE0": 0.13, "r²SCAN": 0.12, "PBEsol": 0.19, "PBEsol on the mesh": 0.18}, "principal_values_in_HSE06_MHz": [1.62, 1.45, 1.44], "axis_of_b_in_HSE06": "0.51 -0.51 0.70"}, {"nucleus": "⁶⁹Ga", "count": 12, "place_Å": "2.83 -2.83 5.67", "from_the_nearest_atom_with_the_most_spin_Å": 6.94, "neighbours": "4 As at 2.45 to 2.46 Å", "spin_on_each_atom": {"HSE06": 0.0, "DD-PBE0": 0.001, "r²SCAN": 0.0, "PBEsol": 0.001, "PBEsol on the mesh": 0.001}, "isotropic_a_MHz": {"HSE06": 1.39, "DD-PBE0": 1.68, "r²SCAN": 1.63, "PBEsol": 1.71, "PBEsol on the mesh": 1.71}, "axial_b_MHz": {"HSE06": 0.04, "DD-PBE0": 0.05, "r²SCAN": 0.04, "PBEsol": 0.07, "PBEsol on the mesh": 0.07}, "principal_values_in_HSE06_MHz": [1.47, 1.36, 1.35]}], "agreement_between_methods": {"about": "Each is against HSE06. The overlap is 1 − Σ|s − s′|/Σ(|s| + |s′|) over all atoms, and is 1 where their spins are the same. The counts and the mean are over the shells above that have a principal value of 5 MHz or more in HSE06, and the mean is of the changes' sizes, in the principal value whose axis lies nearest to that of HSE06's largest.", "DD-PBE0": {"overlap_of_the_atoms'_spins": 0.93, "shells_with_the_same_sign_of_a": "3 of 3", "same_strongest_shell": false, "mean_change_in_the_largest_principal_value_percent": 17}, "r²SCAN": {"overlap_of_the_atoms'_spins": 0.95, "shells_with_the_same_sign_of_a": "3 of 3", "same_strongest_shell": false, "mean_change_in_the_largest_principal_value_percent": 22}, "PBEsol": {"overlap_of_the_atoms'_spins": 0.86, "shells_with_the_same_sign_of_a": "3 of 3", "same_strongest_shell": false, "mean_change_in_the_largest_principal_value_percent": 32}}, "host_crystal": {"space_group": "F-43m", "primitive_cell_Å": ["2.8340 -2.8341 0.0000", "-2.8340 0.0000 -2.8340", "2.8340 2.8341 0.0000"], "supercell_matrix": [[3, 6, 3], [3, 0, 3], [3, 0, -3]], "nearest_image_Å": 17}, "run_times": ["a rough start in PBEsol or PBEsol+U, an HSE06 relaxation, and the couplings in HSE06 and then in the three other methods, and in PBEsol on a mesh, in VASP (216 atoms): 47,178 s on 32 vCPUs (Intel Xeon)."]}